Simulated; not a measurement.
{"formula": "HfZrNi4In2", "space_group": "P-6m2", "property": "plasma frequency and Fermi velocity", "method": {"name": "r²SCAN", "program": "The DFT code and BoltzTraP2 26.3.1", "known_error": "In our tests on 28 metals, its plasma frequencies missed the measured ones by 13% in the median and were mostly too high, most of all in the magnets Fe and FeSn, at 1.7 and 2.6 times the measured."}, "notes": ["BoltzTraP2 interpolated the bands from 819 irreducible k-points. The sums over the Fermi surface are at 300 K, without spin–orbit coupling. The plasma frequency is Drude's, unscreened. All electrons are taken to have one mean free path λ, which isn't calculated. Correlations that make electrons heavier are left out."], "structure": {"cell": {"a": 4.274, "c": 7.975}, "sites": [["Hf", "1a", 0, 0, 0], ["Zr", "1d", "1/3", "2/3", 0.5], ["Ni", "2g", 0, 0, 0.34], ["Ni", "2h", "1/3", "2/3", 0.157], ["In", "2i", "2/3", "1/3", 0.2489]], "relaxed_in": "r²SCAN", "starting_structure": "a calculated one from the Open Quantum Materials Database"}, "values": {"plasma_frequency_eV": 4.37, "rms_fermi_velocity_1e5_m_per_s": 4.38, "resistivity_times_mean_free_path_1e-16_ohm_m2": 11.7, "lowest_plasma_frequency_eV": 3.9, "highest_plasma_frequency_eV": 4.58, "resistivity_times_mean_free_path_along_best_axis_1e-16_ohm_m2": 10.8, "resistivity_times_mean_free_path_along_worst_axis_1e-16_ohm_m2": 13.9}, "ground_state": {"method": "r²SCAN", "program": "dft", "energy_above_hull_meV_per_atom": 40, "magnetic_order": "none"}, "notes_on_the_results": {"notes": ["The plasma frequency is 4.58 eV in the ab plane and 3.90 along c, with a root mean square of 4.37. On their own k-mesh, these sums have 0.60 states per eV and atom at the Fermi level.", "The resistivity times λ is 10.8 × 10⁻¹⁶ Ω m² in the ab plane and 13.9 along c, with a harmonic mean of 11.7."]}, "run_times": {"this_property": ["r²SCAN single point with band energies, 2 runs (8 atoms, 405 k-points): 17 s (bands at 64 k-points) and 27 s (bands at 135 k-points) on 4 vCPUs (AMD EPYC).", "r²SCAN single point with band energies, 5 runs (8 atoms, 405 k-points): from 18 s to 23 s (both of those: bands at 320 k-points) on 16 vCPUs (AMD EPYC), summing to 1.7 min.", "BoltzTraP2, band interpolation and Boltzmann transport, 4 runs (8 atoms): from 3 s (5 bands, 135 irreducible k-points) to 10 s (6 bands, 819 irreducible k-points) on 4 vCPUs (AMD EPYC), summing to 22 s.", "Together these used 32 vCPU-minutes."]}}